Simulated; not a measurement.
{"formula": "HfZr3Mn8", "space_group": "R3m", "property": "magnetocrystalline anisotropy and orbital moments", "method": {"name": "r²SCAN with spin–orbit coupling, in the projected form, by second variation, summed by tetrahedra, without the spins' canting", "program": "dft", "known_error": "On 20 ferromagnetic metals in our tests, given their measured structures and orders, it had the measured easy direction for 16 and the anisotropy constant within a factor of two for 10, but another order can reverse its sign. r²SCAN has no unique form for spins that can tilt. On 60 random magnets with small cells, in the DFT code but with smearing, older PAW data and coarser k-meshes, the spin–orbit part in its multicollinear form, which we trust less, differed from the projected form's by a median of 21%, and had the other sign for 6."}, "notes": ["The anisotropy field is 2K/M, the magnetic hardness is √(K/μ₀M²), and the bound on the energy product is for a coercivity as large as that field.", "With so heavy an element, second variation can be a third off a self-consistent result.", "The anisotropy is for 0 K, and includes the dipolar energy. We haven't tested the orbital moments against measurements.", "The remaining notes are on the crystal's structure and ground state.", "r²SCAN can give a metal moments that are too large, or that the real one lacks, and can choose the wrong order.", "r²SCAN's large moments on Mn made several metals' volumes over 5% too large in our tests."], "caution": "The crystal's structure or ground state is in some doubt; see the notes after the results.", "values": {"anisotropy_constant_MJ_per_m3": 0.22, "anisotropy_energy_meV_per_magnetic_atom": 0.033, "easy_axis": "[0.19 −0.19 1]", "hard_axis": "[−1 1 0.02]", "direction_is_clear_of_the_k_point_error": true, "anisotropy_field_T": 2.0, "magnetic_hardness_parameter": 1.87, "bound_on_the_energy_product_kJ_per_m3": 15, "spin_magnetisation_T": 0.28, "orbital_moments_μB": {"spins along [0.19 −0.19 1]": {"Hf": -0.016, "Zr1": -0.005, "Zr2": -0.018, "Zr3": -0.032, "Mn2": 0.005, "Mn4": -0.003}, "spins along [110]": {"Hf": -0.003, "Zr1": 0.004, "Zr2": -0.018, "Zr3": -0.026, "Mn2": 0.004, "Mn4": -0.005}}}, "structure": {"cell": {"a": 5.174, "c": 25.456}, "sites": [["Hf", "3a", 0, 0, 0], ["Zr", "3a", 0, 0, 0.1234], ["Zr", "3a", 0, 0, 0.4996], ["Zr", "3a", 0, 0, 0.624], ["Mn", "3a", 0, 0, 0.3123], ["Mn", "3a", 0, 0, 0.8109], ["Mn", "9b", 0.1663, 0.8337, 0.8954], ["Mn", "9b", 0.1667, 0.8333, 0.3944]], "relaxed_in": "r²SCAN", "starting_structure": "a calculated one from the Alexandria database"}, "ground_state": {"method": "r²SCAN", "program": "dft", "energy_above_hull_meV_per_atom": 35, "magnetic_order": "ferrimagnetic", "kind_of_order_is_decided_in_this_method": false}, "notes_on_the_results": {"notes": ["In the calculated order, spins are opposed in 2/3 of the Mn1–Mn4 pairs at 2.57 Å and in 2/3 of the Mn3–Mn3 pairs at 2.59 Å. An element's sites are numbered as they come in the structure. The real crystal's pattern can be another.", "Spin–orbit coupling is added to the collinear state by second variation. In r²SCAN the spin moments within atomic spheres are Hf −0.17; Zr1 −0.23; Zr2 −0.51; Zr3 −0.47; Mn1 3.22; Mn2 3.29; Mn3 3.23 and −3.17; Mn4 3.29 and −3.11 μB. The magnetic atoms are taken to be those of Mn1, Mn2, Mn3 and Mn4.", "The easiest direction is [0.19 −0.19 1]. Spins along [110] cost 0.0331 meV per magnetic atom more, and along [−1 1 0.02], the hardest, 0.0871. The barrier between the first two is K = 0.216 MJ/m³, to within about 0.044 from the k-points and how they are summed. The order has less symmetry than the crystal, and these directions are for one of its domains.", "In meV per magnetic atom, the energy along [110] less that along [0.19 −0.19 1] is made of +0.050 from spin–orbit coupling in second variation with smearing, +0.003 from removing the smearing and −0.020 from the dipolar fields between the atoms (without a sample's shape). Half the change in each element's spin–orbit energy is Hf +0.075, Zr −0.028, Mn +0.002. That splits what two elements cause together equally between them, and would add up to the first part if second order were exact.", "Orbital moments are means over a site's atoms, projected on orthogonalised (Löwdin) atomic orbitals, in second variation, and positive where parallel to the atom's spin.", "The dipolar part is summed over the spin density of the run without spin–orbit coupling. It leaves out each atom's field on itself, taking an atom to be all the points that lie nearest to it. With touching spheres as the atoms, it would be −0.019 meV per magnetic atom, in place of −0.020.", "In its projected form, r²SCAN sees the spin density only along the direction that is being tested, so a tilt of the spins away from that direction has no exchange field. Symmetry lets the spins cant when they lie along some of these directions. The projected form leaves out the energy of that canting, which can exceed the whole anisotropy, and reverse its sign.", "The finest k-mesh has 1,920 points. The directions' energies are summed on it by tetrahedra, which have no smearing but converge more slowly with the k-mesh. The density, the spin and orbital moments and the elements' shares have a Gaussian smearing of 0.1 eV. The PAW data and the cutoff, of 528 eV, are the defaults of the DFT code.", "The remaining notes are on the crystal's structure and ground state.", "The magnetic order is undecided, since the lowest states are too close to rank with confidence.", "In its magnetic order, a distortion strains the crystal by up to 1.7% and shifts atoms by up to 0.10 Å, which is averaged out in the structure that is given."]}, "run_times": {"this_property": ["r²SCAN single point (12 atoms, 240 k-points, spin-polarised): 50 s on 8 vCPUs (Intel Xeon).", "NumPy and SciPy, dipolar sum over the spin density: 5 s on 8 vCPUs (Intel Xeon).", "r²SCAN single point with force-theorem magnetic anisotropy, continued from the converged state (12 atoms, 240 k-points, 1,920-point k-mesh for the non-self-consistent bands, spin-polarised): 9.3 min on 8 vCPUs (Intel Xeon).", "Together these used 82 vCPU-minutes."]}}